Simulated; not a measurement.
{"step": "Ni(iPr-amd)* + H* → Ni* + HiPr-amd*", "abbreviations": {"HiPr-amd": "N,N'-diisopropylacetamidine, C8H18N2", "iPr-amd": "N,N'-diisopropylacetamidinate, C8H17N2"}, "face": "NiAl(100)", "about": "Part of a network of reactions for the thermal atomic layer deposition of NiAl on itself. The slab was cut from the crystal at rev-vdW-DF2's lattice (a = 2.881 Å), and is 8.6 Å thick, with its lowest 57% of atoms held and Al outermost. In rev-vdW-DF2 its surface energy is 26% above that of the lowest face that was tried, (110), at chemical potentials midway between those of the film's equilibria with its two neighbouring solids. In rev-vdW-DF2's tests of this slab with Cl, CO and an adatom, a finer k-mesh than the energies' moved an energy of adsorption by up to 0.02 eV (1.4%), a wider cell (where the site was the same) by 0.007 eV (0.4%), and more held layers by 0.03 eV (1.9%), where the percentages are of those energies' mean size.", "method": "Plane-wave PAW DFT in our DFT code. rev-vdW-DF2 made the structures and vibrations, from starts that learned potentials proposed, and r²SCAN+rVV10, optB88-vdW and RPBE are single points on those structures. optB88-vdW is close kin to rev-vdW-DF2, so their agreement shows little, and RPBE has no dispersion, so it binds large fragments too weakly. A star marks what is adsorbed. Each fragment is alone in its cell on a clean face, where a film that grows is crowded and rough. Energies are electronic, with no zero-point energy unless they say so. The slab is Al72Ni54, with its lowest 72 atoms held, in a cell of 1.49 nm² by 27.5 Å, with a dipole correction. Its k-mesh is 2×2 shifted for structures and 3×3 shifted for energies, which are extrapolated from a Gaussian smearing of 0.2 eV. Each energy had a search for lower electronic states. rev-vdW-DF2's also tested for a magnet, and the other methods have spin only where it found one. Wavenumbers are with the slab held still, so by the reduced mass the stretch of a bond to one of its atoms is too low, by up to about half where that atom is much the lighter. Reactants and products are each at their lowest found, and apart, from runs that aren't among those timed here. Atoms count as bonded within 1.22 times the sum of their covalent radii plus 0.1 Å, and hollows of different stacking aren't told apart.", "search": "The learned potential PET-MAD began 64 scans, and refined the lowest, which it also tried at 24 other places. Another learned potential climbed from 32 copies of the lowest tops. DFT tried 2 of the lowest paths, and a lower one may exist. Moves between sites and conformers are taken to be faster than the step. One calculator jumped between all these structures, which is the likely cause of any warning on its trajectory's energy.", "known_errors": ["Against 15 barriers of small molecules on Ru, Rh, Ir and NiAl, derived from measurements (three are those of functionals that match molecular beams, one of them RPBE), the mean absolute error was 0.41 eV (46% of the mean size) in rev-vdW-DF2, 0.50 (55%) in r²SCAN+rVV10, 0.35 (39%) in optB88-vdW and 0.16 (18%) in RPBE. On average rev-vdW-DF2 put the 7 from the gas 0.56 eV (77%) too low, the 5 splittings on the surface 0.29 eV (31%) too low and the 3 recombinations 0.28 eV (22%) too high. In rev-vdW-DF2, 29 differences between them of over 0.2 eV (0.87 on average) were 58% off, and 86% had the right sign. So rev-vdW-DF2 missed our pass mark (0.2 eV and 25%, with differences under 50% off and 85% right in sign). RPBE met it. Trends between faces are barely tested. No measured case had a halogen, a precursor or a large ligand, or was on Mo or a silicide.", "In all 26 whole reactions that were checked against tabulated enthalpies (of metal halides, carbonyls and RuO₄), all four methods put the way from the gaseous precursor to the film too far uphill, by a mean 1.6 to 1.9 eV a molecule (47% to 57% of the mean size). Their spread doesn't show this error, and how it's shared among the steps is unknown.", "A random 162 steps were searched again on PET-MAD alone, about three times as hard and from another seed. In rev-vdW-DF2 its top was over 0.1 eV lower (about 14% of a typical barrier) in 24, and that much higher in 11. Only 10 of the lower ones were converged saddles that lead to the products, and those were at most 0.5 eV lower.", "As a test of the program alone, VASP made r²SCAN+rVV10 single points on the same structures for 1099 steps of smaller fragments without spin. Its barriers differed from our DFT code's by a mean 0.004 eV (0.6% of their mean size), and by at most 0.03."], "outcome": "The top is a saddle that was converged on DFT's forces, with a negative curvature along its mode. DFT relaxations from its two sides gave the structures before and after it. Those could stop at 0.05 eV/Å, so either may be a shelf and no true minimum.", "top_above_the_reactants_eV": {"rev-vdW-DF2": 1.39, "r²SCAN+rVV10": 1.44, "optB88-vdW": 1.46, "RPBE": 1.28, "range": "0.18 eV, 13% of their mean size (0.07 eV without RPBE)"}, "reaction_energy_eV": {"rev-vdW-DF2": 0.18, "r²SCAN+rVV10": 0.32, "optB88-vdW": 0.22, "RPBE": -0.04, "range": "0.36 eV, 189% of their mean size (0.14 eV without RPBE)", "signs": "differ, but only by RPBE's"}, "rates": {"about": "By transition-state theory, at kT/h over the highest in free energy of the top and the two sides, with no tunnelling, diffusion or count of equivalent paths. Where two fragments meet, a constant is per site, and is to be multiplied by both coverages. The adsorbate's atoms vibrate harmonically on a rigid slab, with imaginary modes and those under 50 cm⁻¹ raised to that, which understates the entropy of what is loosely bound.", "°C": [200, 300, 400], "forward": {"rev-vdW-DF2_zero_point_change_to_the_top_eV": -0.04, "rev-vdW-DF2_prefactor_over_the_top_at_300_°C_per_s": "1.4e+13", "log10_rate_constant_per_s": {"rev-vdW-DF2": [-1.3, 1.3, 3.1], "r²SCAN+rVV10": [-1.8, 0.8, 2.7], "optB88-vdW": [-2.1, 0.6, 2.5], "RPBE": [-0.1, 2.2, 3.9], "range": [2.0, 1.6, 1.4], "range_without_RPBE": [0.8, 0.7, 0.6]}}, "backward": {"rev-vdW-DF2_zero_point_change_to_the_top_eV": -0.24, "rev-vdW-DF2_prefactor_over_the_top_at_300_°C_per_s": "2.3e+13", "log10_rate_constant_per_s": {"rev-vdW-DF2": [3.0, 4.9, 6.3], "r²SCAN+rVV10": [3.9, 5.6, 6.8], "optB88-vdW": [2.6, 4.6, 5.9], "RPBE": [1.7, 3.8, 5.3], "range": [2.2, 1.8, 1.5], "range_without_RPBE": [1.3, 1.0, 0.9]}}}, "in_rev-vdW-DF2": {"apart": {"Ni(iPr-amd)*": "Ni to 4 Al and 1 Ni; C to 1 Al; N to 1 Al; N to 2 Al", "H*": "H to 1 Al", "Ni*": "Ni to 4 Al", "HiPr-amd*": "C to 1 Al; N to 2 Al; N to 1 Al"}, "along_the_path": {"before": {"eV_against_the_top_on_the_structures_mesh": -1.12, "parting_Ni1–N7_Å": 2.21, "forming_N7–H29_Å": 2.98, "bonded": "Ni to 4 Al and 1 Ni; C to 1 Al; N to 1 Al; N to 2 Al; H to 1 Al"}, "top": {"eV_against_the_top_on_the_structures_mesh": 0.0, "parting_Ni1–N7_Å": 2.45, "forming_N7–H29_Å": 1.49, "bonded": "Ni to 4 Al and 1 Ni; C to 1 Al; N to 1 Al (×2)"}, "after": {"eV_against_the_top_on_the_structures_mesh": -0.66, "parting_Ni1–N7_Å": 2.85, "forming_N7–H29_Å": 1.04, "bonded": "Ni to 4 Al and 1 Ni; C to 1 Al; N to 1 Al (×2)"}}, "at_the_top": {"bonds_to_the_slab_Å": {"Ni1–Al(s)": [2.31, 2.33, 2.39, 2.43], "Ni1–Ni(s)": [2.66], "C6–Al(s)": [2.07], "N7–Al(s)": [1.99], "N18–Al(s)": [1.87]}, "own_bonds_Å": {"C2–C6": 1.53, "C6–N7": 1.58, "N7–C8": 1.5, "C8–C10": 1.53, "C8–C14": 1.53, "C6–N18": 1.46, "N18–C19": 1.48, "C19–C21": 1.53, "C19–C25": 1.53, "Ni1–H29": 1.65}, "bader_charge_e": -3.49, "bader_charges_e": {"Ni1": -1.44, "C2": 0.01, "C6": -0.02, "N7": -1.15, "C8": 0.33, "C10": 0.0, "C14": -0.01, "N18": -1.35, "C19": 0.36, "C21": 0.01, "C25": 0.01}, "work_function_eV": {"clean": 4.24, "with_it": 3.67}, "d_band_centre_of_the_bonded_atoms_when_clean_eV": -1.97, "largest_move_of_a_slab_atom_Å": 0.15, "wavenumbers_cm-1": "1260i 62 67 79 92 101 110 137 157 164 175 198 205 220 226 252 259 264 282 331 344 355 386 406 429 435 470 519 546 616 697 820 835 860 887 893 910 913 924 958 966 1012 1050 1063 1084 1100 1111 1125 1144 1157 1286 1294 1312 1323 1328 1336 1347 1351 1356 1396 1410 1416 1417 1423 1430 1433 1435 1443 1449 1450 2665 2892 2897 2906 2915 2923 2948 2960 2965 2972 2976 2984 2992 2997 2999 3019 3020", "structure_Å": "Ni1 0.00 0.00 1.22; C2 -4.22 -1.99 2.88; H3 -3.89 -2.15 3.92; H4 -4.92 -2.81 2.64; H5 -4.79 -1.05 2.85; C6 -3.10 -1.98 1.83; N7 -2.25 -0.65 1.94; C8 -2.20 0.04 3.26; H9 -2.72 -0.59 3.99; C10 -2.89 1.40 3.24; H11 -3.93 1.31 2.91; H12 -2.37 2.10 2.57; H13 -2.89 1.85 4.25; C14 -0.75 0.17 3.75; H15 -0.71 0.74 4.70; H16 -0.28 -0.81 3.91; H17 -0.14 0.78 3.03; N18 -2.26 -3.17 1.84; C19 -1.82 -3.68 3.15; H20 -1.95 -2.87 3.89; C21 -0.34 -4.05 3.18; H22 -0.13 -4.91 2.51; H23 0.30 -3.21 2.85; H24 -0.03 -4.35 4.19; C25 -2.66 -4.88 3.61; H26 -2.50 -5.73 2.92; H27 -2.37 -5.21 4.62; H28 -3.73 -4.65 3.61; H29 -0.93 -1.28 1.67; Ni(s) -0.10 0.07 -1.44; Al(s) -0.02 2.11 0.09; Al(s) -2.16 0.12 0.10; Al(s) 0.06 -1.98 0.02; Al(s) 2.00 0.08 0.02; Al(s) -4.06 -1.93 0.00; Al(s) -2.06 -3.91 0.13"}}, "notes": ["Whatever has over nine atoms other than H is in a wider cell than the rest. Each energy is taken against its own cell's clean slab."], "run_times": ["a search for a fragment's poses with the learned potential PET-MAD (154 atoms): 1,224 s on 16 vCPUs (AMD EPYC).", "a search for a step's saddles with the learned potential PET-MAD (155 atoms): 8,858 s on 16 vCPUs (Intel Xeon).", "rev-vdW-DF2 search for a saddle and its ends in our DFT code, with the learned potential PET-MAD choosing the steps (155 atoms): 1,219 s on 16 vCPUs (AMD EPYC).", "rev-vdW-DF2 relaxation of a slab in our DFT code (126 atoms): 69 s on 16 vCPUs (Intel Xeon).", "rev-vdW-DF2 single point on a slab in our DFT code, with a search for lower electronic states, 3 runs (126 to 155 atoms): 41 to 1,053 s each on 16 vCPUs (AMD EPYC, Intel Xeon).", "r²SCAN+rVV10 single point on a slab in our DFT code, with a search for lower electronic states, 2 runs (126 to 155 atoms): 311 to 455 s each on 16 vCPUs (Intel Xeon).", "optB88-vdW single point on a slab in our DFT code, with a search for lower electronic states, 2 runs (126 to 155 atoms): 203 to 259 s each on 16 vCPUs (Intel Xeon).", "RPBE single point on a slab in our DFT code, with a search for lower electronic states, 2 runs (126 to 155 atoms): 105 to 196 s each on 16 vCPUs (AMD EPYC, Intel Xeon).", "searches for saddles and their ends with a learned potential, and not DFT (155 atoms): 25 s on one shared H100.", "rev-vdW-DF2 force constants of an adsorbate by finite differences in our DFT code, 5 runs (155 atoms): 1,509 to 3,213 s each on 16 vCPUs (AMD EPYC, Intel Xeon)."]}